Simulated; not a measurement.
{"formula": "CaAl2O(BO3)2", "space_group": "R32", "property": "electric field gradients and quadrupole couplings", "method": {"name": "r²SCAN", "program": "dft", "known_error": "In our tests on 74 crystals, 83 quadrupole couplings of various elements lay typically 10% from the measured ones, and within 25% four times in five, though small ones can be far off."}, "notes": ["The gradients are for atoms at rest. Vzz is the tensor's principal value of largest size. A coupling is the size of eQVzz/h, for the isotope's tabulated quadrupole moment Q (Stone, IAEA, INDC(NDS)-0833, 2021). A site's number counts its element's sites in the structure's order.", "The remaining notes are on the crystal's structure and ground state.", "The gap in r²SCAN is typically 20 to 30% too narrow, by our tests."], "caution": "Some of these results are doubtful; see the notes after them.", "values": {"sites": {"Ca": {"Vzz_1e21_V_per_m2": -3.21, "asymmetry": 0.0, "isotope": "43Ca", "quadrupole_coupling_size_MHz": 3.16, "highest_NQR_line_MHz": 0.678}, "Al": {"Vzz_1e21_V_per_m2": -3.15, "asymmetry": 0.0, "Vzz_axis": "along c (towards a neighbouring O)", "isotope": "27Al", "quadrupole_coupling_size_MHz": 11.2, "highest_NQR_line_MHz": 3.35}, "B": {"Vzz_1e21_V_per_m2": 2.72, "asymmetry": 0.0, "isotope": "11B", "quadrupole_coupling_size_MHz": 2.67, "highest_NQR_line_MHz": 1.34}, "O1": {"Vzz_1e21_V_per_m2": 4.27, "asymmetry": 0.0, "isotope": "17O", "quadrupole_coupling_size_MHz": 2.65, "highest_NQR_line_MHz": 0.794}, "O2": {"Vzz_1e21_V_per_m2": 6.46, "asymmetry": 0.87, "isotope": "17O", "quadrupole_coupling_size_MHz": 4.0, "highest_NQR_line_MHz": 1.08}}}, "structure": {"cell": {"a": 4.802, "c": 23.599}, "sites": [["Ca", "3a", 0, 0, 0], ["Al", "6c", 0, 0, 0.4289], ["B", "6c", 0, 0, 0.2675], ["O", "3b", 0, 0, 0.5], ["O", "18f", 0.0314, 0.4011, 0.9362]], "relaxed_in": "r²SCAN", "starting_structure": "a calculated one from the Open Quantum Materials Database"}, "ground_state": {"method": "r²SCAN", "program": "dft", "energy_above_hull_meV_per_atom": 28, "magnetic_order": "none"}, "notes_on_the_results": {"notes": ["By Löwdin's projections, Al's p orbital along the axis of Vzz holds 0.39 electrons, and the two across it 0.36 each on average. These counts move charge from anions to cations, so they compare only between sites with like neighbours, and to about 0.03 electron. In our tests an imbalance of under 0.2 electron followed the gradient poorly.", "Where the asymmetry is near 1, Vzz's sign and axis say little.", "The remaining notes are on the crystal's structure and ground state.", "Another structure of this formula, one from the Materials Project in space group R-3c, lies 8 meV per atom below the crystal."]}, "run_times": {"this_property": ["r²SCAN single point with electric field gradients (12 atoms, 256 k-points): 9 s on 4 vCPUs (AMD EPYC).", "r²SCAN single point (12 atoms, 256 k-points): 12 s on 4 vCPUs (AMD EPYC).", "Together these used 84 vCPU-seconds."]}}